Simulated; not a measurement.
{"formula": "Ti2IrGa3", "space_group": "P6_3/mmc", "property": "Bader charges", "method": {"name": "r²SCAN, with Bader's analysis of the density", "program": "our DFT code", "known_error": "In our tests on over 100 crystals, our DFT code's and VASP's mean charges of an element differed by 0.01 e in the median, and by about 0.3 e at most, in perchlorates, where our DFT code's match a calculation with all the electrons."}, "notes": ["Sites are numbered by element in the order of the structure's list, and are given only where an element's atoms differ by 0.05 e or more.", "A Bader charge is not an oxidation state: in a salt it's usually smaller, and in an alloy it also counts how the atoms share the space.", "Our own script averages the atoms' charges, and gives any maximum of the density on a bond between two like atoms of a non-metal or metalloid to those atoms.", "Electrons between the atoms, as in an electride, count as an atom's unless the density has a maximum there.", "The values leave out spin–orbit coupling."], "caution": "The crystal's structure or ground state is in some doubt; see the notes after the results.", "structure": {"cell": {"a": 4.313, "c": 11.505}, "sites": [["Ti", "4e", 0, 0, 0.1321], ["Ir", "2c", "1/3", "2/3", 0.25], ["Ga", "2d", "1/3", "2/3", 0.75], ["Ga", "4f", "1/3", "2/3", 0.0255]], "relaxed_in": "r²SCAN", "starting_structure": "a calculated one from the Alexandria database"}, "values": {"mean_charges_e": {"Ti": 1.29, "Ir": -1.89, "Ga": -0.23}, "charges_of_unlike_sites_e": {"Ga1": 0.07, "Ga2": -0.38}, "mean_basin_volumes_Å3": {"Ti": 10.9, "Ir": 22.5, "Ga": 16.1}}, "ground_state": {"method": "r²SCAN", "program": "our DFT code", "energy_above_hull_meV_per_atom": 19, "magnetic_order": "antiferromagnetic"}, "notes_on_the_results": {"notes": ["The remaining notes are on the crystal's structure and ground state.", "Only some starts reach its moments, and DFT often gives such a metal moments that the real one lacks, so this one's may not be real."]}, "run_times": {"this_property": ["Our DFT code, r²SCAN single point with Bader charges (24 atoms, 240 k-points, spin-polarised): 93 s on 16 vCPUs (AMD EPYC)."]}}